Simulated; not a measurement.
{"material": "amorphous SiO₂/largely crystalline HfO₂ with an oxide layer of 50% Mg and 50% Tm, at 3.6×10¹⁴ cations/cm²", "family": "thinner and thicker dipole layers between amorphous silica and largely crystalline hafnia", "design": {"dopant": "Mg", "codopant": "Tm", "share": 50, "cations": 4}, "added_cations_1e14_per_cm2": {"Mg": 1.81, "Tm": 1.81}, "method": "Learned potentials made this structure. NEP89 quenched the two films, and PET-MAD relaxed them, and then, with every mass set to 25 u, melted the middle of the stack at 5000 K, held it at 3200 K for 4.5 ps, cooled it to 1400 K in 9 ps and then to 100 K, and relaxed it. r²SCAN in our DFT code at 500 eV (PAW, Γ point, dipole correction) then relaxed it for up to 12 steps, towards 0.12 eV/Å. Atoms tagged 0 stayed where the potentials put them, and those tagged 2 moved as one body. The undoped stacks' and crystalline oxides' values were calculated beforehand in our DFT code, with the same PAW files. A threshold shift is the vacuum step of a blank, which is the same stack with a layer of HfO₂, less this stack's. The learned potential is poor for open 4f shells, so it melted Lu in place of Tm, and only the DFT relaxation tells the two apart. There Tm is trivalent, with its 4f electrons held in the core, so their levels are left out of the gap. The blank's layer has as many cations as this one. What HSE06 adds to the blank is taken from a blank with eight. No cell was tested for whether bonds still join the silica to the hafnia.", "check_against_measurements": "At this dose the method failed its check. With La, Al and Y, mean shifts from the blank were 0.165 V off, where predicting no shift gives 0.166, though the three came out in the measured order. From the stack with no layer, which wasn't the check's zero, they were 0.05 V off. The measured values were interpolated or scaled from other doses, and the other elements and quantities are unchecked at this one. Measured with Mg alone, in other stacks: −0.2 V (Ritzenthaler et al., ICICDT 2015) and −0.5 V (Sato et al., VLSI Symposium 2008), both at unknown doses. No measured shift was compared for Tm.", "limits": "There is no silicon channel, gate metal or fixed charge, and the layer was put at the interface by hand. The potentials have no explicit long-range electrostatics. PET-MAD's energies favour large dipoles more than r²SCAN's do, so it probably exaggerates differences between layers. The slab's free faces can set its gap. The melt's height is fixed by an assumed volume for each oxide, which the added thickness mostly repeats.", "note": "This is one small glass. Its step scatters from glass to glass by 0.6 to 1.2 V, depending on the layer, so only the mean of many is a prediction. A state's shares are as our DFT code divides it among the atoms, and another division would give other shares.", "caution": "Some of these results are doubtful; see the notes after them.", "zero_of_the_shifts": "The blank only adds HfO₂ to HfO₂, which should shift nothing, yet its vacuum step lies 0.21 ± 0.05 V from that of the stack with no layer, for an unknown cause. So the zero of these shifts is unsure by about that much, and those from the blank were mostly more negative than the measured ones.", "threshold_shift_of_all_cells_V": {"mean": -0.26, "standard_error": 0.084, "cells": 127, "mean_from_the_stack_with_no_layer": -0.047}, "r2SCAN": {"vacuum_step_hafnia_less_silica_eV": -1.967, "slab_gap_eV": 3.655, "highest_filled_state_shares": {"O": 0.95, "Si": 0.03, "Hf": 0.0, "Mg": 0.02, "Tm": 0.0}, "lowest_empty_state_shares": {"O": 0.4, "Si": 0.0, "Hf": 0.6, "Mg": 0.0, "Tm": 0.0}, "threshold_shift_V": 0.565, "largest_force_left_eV_per_angstrom": 0.102, "dopants": {"Mg": {"effective_coordination_number": 3.72, "oxygen_bond_angstrom": 1.994, "share_of_its_oxygens_on_Si": 0.38, "share_of_its_oxygens_on_Hf": 0.62}, "Tm": {"effective_coordination_number": 4.42, "oxygen_bond_angstrom": 2.172, "share_of_its_oxygens_on_Si": 0.64, "share_of_its_oxygens_on_Hf": 0.36}}, "Si_O_Si_bridges": 42, "oxygens_on_one_Si": 12, "O_O_bonds": 0}, "structure_from_the_learned_potentials": {"cell_angstrom": [10.5, 10.5, 27.0], "elements": "O O O Si O Si Si Si Si O O O Si O O Si O O Si O Si O O Si O Si O Si O Si O O O O O Si O O Si O Si O O O O O O Si O O O O O O O Si O Si Si Si Si O Si O O O O O Si O O O O Hf O Hf Hf O O O O O O O O O Hf Hf O O O Hf O Hf O O O O Hf O Hf O O O Hf O Hf Hf O O O O Hf Hf Hf O Hf Hf O Hf O O O Hf Hf Hf O O O Hf O Hf O O O O O O O O Hf O O O O Mg Tm O O Mg Tm O O", "tags": "101001111001011111000011000010001111110101010010000100011110101101010100221221221222211121211122222122112111212212211112111122121221112121111222111111111", "positions_angstrom": [[3.103, 5.484, 9.916], [8.64, 5.703, 7.369], [2.032, 9.788, 8.991], [5.654, 4.928, 6.559], [6.681, 10.021, 8.668], [6.086, 1.013, 8.98], [2.288, 2.31, 13.084], [9.42, 8.783, 14.068], [1.771, 4.896, 9.09], [6.353, 4.644, 8.005], [8.553, 8.902, 7.25], [0.897, 2.488, 12.236], [1.719, 0.686, 8.35], [7.996, 0.768, 11.955], [9.62, 5.684, 11.852], [3.153, 6.602, 11.134], [4.916, 0.93, 10.104], [7.747, 4.525, 14.601], [2.967, 1.622, 5.781], [2.766, 3.223, 5.47], [8.082, 9.222, 8.748], [2.188, 3.916, 7.838], [7.736, 7.755, 9.31], [0.645, 2.578, 10.635], [8.873, 7.211, 5.222], [7.969, 4.474, 8.216], [9.904, 9.843, 5.21], [2.728, 4.519, 6.423], [0.899, 4.113, 10.17], [0.227, 0.651, 5.751], [0.451, 7.987, 6.591], [4.494, 1.259, 5.287], [7.915, 3.415, 11.954], [8.907, 9.89, 10.0], [8.211, 4.714, 9.792], [2.945, 8.493, 9.086], [1.477, 1.665, 9.603], [6.688, 8.952, 11.527], [8.563, 2.838, 5.828], [3.197, 1.747, 11.86], [8.208, 5.837, 5.798], [7.178, 1.976, 9.717], [2.876, 1.287, 7.375], [5.61, 1.747, 12.681], [8.455, 3.114, 7.442], [5.592, 3.574, 5.694], [2.337, 6.258, 12.442], [9.53, 8.482, 6.037], [0.432, 0.506, 7.366], [6.58, 5.996, 5.751], [1.726, 0.815, 5.088], [2.22, 7.805, 10.456], [4.114, 5.325, 6.685], [0.811, 6.047, 8.377], [7.326, 1.817, 5.412], [8.149, 9.743, 11.45], [4.381, 9.894, 12.225], [4.591, 0.968, 11.717], [5.27, 8.566, 12.334], [1.43, 6.865, 7.125], [8.144, 2.101, 11.014], [1.761, 5.754, 5.974], [8.253, 4.976, 11.428], [9.614, 2.192, 10.393], [8.563, 4.352, 5.142], [4.669, 7.251, 11.42], [5.712, 1.647, 7.526], [4.477, 8.666, 9.252], [5.797, 2.002, 5.955], [9.183, 8.963, 12.429], [2.737, 7.598, 7.756], [9.898, 2.016, 5.447], [8.258, 2.863, 20.098], [9.732, 9.862, 21.483], [8.286, 7.678, 14.594], [9.734, 2.862, 21.483], [1.895, 8.112, 20.38], [6.955, 8.105, 18.285], [0.528, 4.61, 21.85], [3.008, 6.362, 20.095], [7.052, 5.825, 12.169], [5.729, 6.364, 19.901], [8.587, 1.113, 21.911], [3.336, 4.612, 21.909], [8.256, 6.365, 20.099], [2.814, 3.713, 13.727], [5.419, 2.763, 17.646], [6.718, 6.291, 14.09], [0.527, 8.113, 21.853], [7.079, 6.389, 16.359], [5.728, 9.862, 19.902], [5.314, 9.858, 17.691], [1.713, 4.63, 18.359], [0.903, 6.336, 17.617], [0.481, 2.861, 19.895], [5.776, 1.112, 21.858], [3.01, 2.862, 20.094], [8.587, 8.114, 21.912], [4.482, 2.861, 21.485], [4.228, 1.186, 17.933], [7.145, 1.113, 20.387], [3.334, 1.113, 21.908], [1.556, 9.842, 16.185], [5.558, 7.935, 13.762], [7.146, 4.613, 20.385], [0.342, 8.07, 14.014], [5.627, 6.318, 17.826], [0.476, 9.657, 17.776], [0.479, 9.861, 19.896], [4.503, 4.689, 17.366], [0.479, 6.363, 19.896], [8.588, 4.615, 21.91], [8.11, 8.289, 16.62], [7.143, 8.114, 20.388], [1.897, 4.611, 20.38], [9.335, 2.49, 16.825], [3.292, 4.48, 15.501], [2.79, 1.02, 16.166], [9.971, 7.786, 17.169], [4.479, 9.862, 21.486], [1.78, 8.113, 18.262], [6.982, 4.46, 18.182], [4.406, 2.64, 15.743], [8.174, 4.304, 16.516], [1.896, 1.113, 20.379], [9.732, 6.363, 21.482], [9.048, 10.114, 17.639], [5.776, 4.612, 21.855], [1.363, 1.126, 18.083], [4.479, 6.361, 21.485], [5.731, 2.861, 19.901], [8.083, 0.875, 16.493], [1.913, 3.07, 16.294], [6.742, 9.82, 16.258], [3.334, 8.112, 21.907], [4.494, 7.893, 17.533], [0.527, 1.113, 21.85], [6.838, 1.13, 18.174], [2.28, 6.269, 16.135], [9.974, 4.932, 17.122], [0.586, 3.049, 17.73], [3.007, 9.863, 20.095], [8.256, 9.863, 20.098], [5.775, 8.112, 21.86], [6.892, 2.599, 16.096], [5.96, 7.699, 9.803], [5.969, 3.134, 14.159], [2.248, 1.225, 14.274], [5.085, 5.113, 14.56], [2.933, 8.302, 16.314], [0.491, 7.174, 12.135], [9.062, 10.025, 15.052], [4.071, 9.963, 16.116]]}, "structure_after_r2SCAN": {"cell_angstrom": [10.5, 10.5, 27.0], "elements": "O O O Si O Si Si Si Si O O O Si O O Si O O Si O Si O O Si O Si O Si O Si O O O O O Si O O Si O Si O O O O O O Si O O O O O O O Si O Si Si Si Si O Si O O O O O Si O O O O Hf O Hf Hf O O O O O O O O O Hf Hf O O O Hf O Hf O O O O Hf O Hf O O O Hf O Hf Hf O O O O Hf Hf Hf O Hf Hf O Hf O O O Hf Hf Hf O O O Hf O Hf O O O O O O O O Hf O O O O Mg Tm O O Mg Tm O O", "tags": "101001111001011111000011000010001111110101010010000100011110101101010100221221221222211121211122222122112111212212211112111122121221112121111222111111111", "positions_angstrom": [[3.136, 5.441, 9.857], [8.64, 5.703, 7.369], [2.142, 9.813, 9.005], [5.654, 4.928, 6.559], [6.681, 10.021, 8.668], [6.038, 0.97, 8.954], [2.274, 2.117, 12.951], [9.487, 8.622, 13.866], [1.778, 4.886, 9.077], [6.353, 4.644, 8.005], [8.553, 8.902, 7.25], [0.852, 2.396, 12.195], [1.719, 0.686, 8.35], [8.099, 0.689, 11.981], [9.612, 5.452, 11.911], [3.214, 6.54, 11.081], [4.806, 0.788, 9.977], [7.816, 4.372, 14.395], [2.967, 1.622, 5.781], [2.766, 3.223, 5.47], [8.082, 9.222, 8.748], [2.188, 3.916, 7.838], [7.806, 7.772, 9.381], [0.584, 2.583, 10.608], [8.873, 7.211, 5.222], [7.969, 4.474, 8.216], [9.904, 9.843, 5.21], [2.728, 4.519, 6.423], [0.91, 4.118, 10.177], [0.227, 0.651, 5.751], [0.451, 7.987, 6.591], [4.494, 1.259, 5.287], [7.758, 3.317, 11.945], [8.914, 9.958, 9.942], [8.209, 4.669, 9.789], [3.012, 8.479, 9.074], [1.388, 1.663, 9.573], [6.708, 8.94, 11.537], [8.563, 2.838, 5.828], [3.131, 1.553, 11.706], [8.208, 5.837, 5.798], [7.086, 1.909, 9.766], [2.876, 1.287, 7.375], [5.594, 1.508, 12.498], [8.455, 3.114, 7.442], [5.592, 3.574, 5.694], [2.398, 6.156, 12.374], [9.53, 8.482, 6.037], [0.432, 0.506, 7.366], [6.58, 5.996, 5.751], [1.726, 0.815, 5.088], [2.291, 7.766, 10.433], [4.114, 5.325, 6.685], [0.811, 6.047, 8.377], [7.326, 1.817, 5.412], [8.187, 9.679, 11.39], [4.308, 9.714, 12.133], [4.517, 0.768, 11.582], [5.3, 8.464, 12.286], [1.43, 6.865, 7.125], [8.094, 2.009, 11.013], [1.761, 5.754, 5.974], [8.223, 4.856, 11.418], [9.533, 2.278, 10.375], [8.563, 4.352, 5.142], [4.737, 7.137, 11.372], [5.712, 1.647, 7.526], [4.558, 8.539, 9.215], [5.797, 2.002, 5.955], [9.244, 8.785, 12.236], [2.737, 7.598, 7.756], [9.898, 2.016, 5.447], [8.363, 2.542, 19.845], [9.836, 9.542, 21.229], [8.34, 7.548, 14.421], [9.838, 2.542, 21.23], [1.999, 7.791, 20.126], [7.045, 7.802, 18.07], [0.632, 4.29, 21.597], [3.112, 6.041, 19.842], [7.03, 5.769, 12.057], [5.833, 6.043, 19.648], [8.691, 0.793, 21.658], [3.44, 4.292, 21.656], [8.361, 6.045, 19.846], [2.89, 3.493, 13.556], [5.544, 2.458, 17.382], [6.74, 6.154, 13.994], [0.632, 7.792, 21.6], [7.196, 6.129, 16.168], [5.832, 9.542, 19.648], [5.428, 9.576, 17.425], [1.815, 4.329, 18.114], [1.012, 6.034, 17.373], [0.586, 2.541, 19.642], [5.88, 0.791, 21.605], [3.114, 2.542, 19.841], [8.692, 7.794, 21.658], [4.586, 2.54, 21.232], [4.34, 0.889, 17.692], [7.25, 0.793, 20.133], [3.439, 0.792, 21.655], [1.69, 9.529, 15.944], [5.569, 7.804, 13.711], [7.251, 4.293, 20.132], [0.389, 7.878, 13.856], [5.713, 6.013, 17.586], [0.602, 9.345, 17.525], [0.583, 9.54, 19.643], [4.604, 4.379, 17.185], [0.584, 6.042, 19.643], [8.693, 4.294, 21.657], [8.223, 8.013, 16.47], [7.248, 7.793, 20.135], [2.001, 4.29, 20.126], [9.446, 2.207, 16.581], [3.388, 4.21, 15.327], [2.894, 0.73, 15.947], [10.091, 7.492, 16.95], [4.583, 9.541, 21.233], [1.9, 7.803, 18.023], [7.103, 4.155, 17.929], [4.53, 2.375, 15.51], [8.295, 4.016, 16.261], [2.0, 0.792, 20.126], [9.837, 6.042, 21.229], [9.174, 9.823, 17.35], [5.881, 4.291, 21.602], [1.48, 0.814, 17.836], [4.584, 6.04, 21.232], [5.836, 2.541, 19.648], [8.206, 0.604, 16.195], [2.041, 2.767, 16.096], [6.875, 9.519, 16.026], [3.439, 7.792, 21.654], [4.612, 7.595, 17.25], [0.632, 0.793, 21.597], [6.947, 0.833, 17.912], [2.391, 5.99, 15.908], [10.099, 4.632, 16.859], [0.688, 2.748, 17.486], [3.111, 9.542, 19.842], [8.36, 9.543, 19.845], [5.88, 7.792, 21.607], [7.018, 2.33, 15.806], [6.012, 7.516, 9.765], [6.073, 2.957, 13.885], [2.249, 0.994, 14.099], [5.154, 4.918, 14.421], [3.07, 8.005, 15.997], [0.506, 6.974, 11.981], [9.176, 9.948, 14.736], [4.203, 9.693, 15.848]]}, "notes_on_the_results": {"known_limit": "Where our DFT code holds a lanthanide's 4f shell in the core, it uses pslibrary's PAW files with an added f projector. That projector was set by agreement with VASP, so a repeat in VASP isn't wholly independent. "}, "run_times": ["melt and quench of 2 cells with the learned potential PET-MAD, 64 runs (153 atoms): 1,889 to 3,567 s each on 4 vCPUs (AMD EPYC, Intel Xeon).", "r²SCAN relaxation in our DFT code, 128 runs (153 atoms): 100 to 646 s each on 16 vCPUs (AMD EPYC, Intel Xeon).", "HSE06 single point in our DFT code, 4 runs (153 atoms): 414 to 759 s each on 16 vCPUs (AMD EPYC)."]}